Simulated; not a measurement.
{"material": "amorphous Hf₅₀Lu₃₉Si₁₁ oxynitride with 47% N", "nominal_atomic_percent": {"Hf": 20.31, "Lu": 15.84, "N": 27.91, "O": 31.47, "Si": 4.47}, "how_its_cells_were_made": "The learned potential PET-MAD-S 1.6 cooled 6 melts of about 100 atoms (starting temperature 4400 to 4500 K) at 98 to 300 K/ps, with its pressure corrected to DFT's, to 45% of their starting temperature, and then to 300 K in a few ps. VASP, in r²SCAN+rVV10 without spin, then relaxed each glass's atoms and volume at 0 K. Springs kept the hot anions from pairing. So fast a quench leaves more disorder than a real glass has, and the composition may really crystallise or unmix.", "cells": 6, "density": {"method": "The volume that VASP's r²SCAN+rVV10 gave after the learned potential's quench.", "known_error": "It was 4% from the measured density (root mean square) in 45 oxide glasses and dense films.", "g_per_cm3": 9.15}, "thermal_conductivity": {"method": "Calculated by the harmonic theory of Allen and Feldman, in r²SCAN+rVV10 without spin, by our plane-wave PAW DFT code. That relaxed each cell's atoms again at its volume, to 0.003 eV/Å, and found its force constants by perturbation theory, at 500 eV and Γ. They were interpolated to 4×4×4 wavevectors, with the long-ranged forces of the Born charges. A mode's diffusivity sums its couplings to the others by the heat flux, and we gave that sum's delta function a Gaussian's standard deviation of 1.1 meV, which is four spacings of the lower half of the modes. The modes have Bose–Einstein statistics, and the structure is frozen at every temperature. Anharmonicity, the long free paths of sound waves, any electrons' heat and a film's interfaces are left out.", "known_error": "It usually reads low, and it failed its check on films. For about 55 bulk oxide glasses at room temperature, it gave a median 0.8 of the measured value, and 0.65 to 1.1 for eight in ten. About a quarter of those were measured as diffusivities, which we multiplied by our own heat capacities. For 19 oxide and nitride films the median was 0.8 too, but that range was 0.5 to 1.6, and it predicted the changes between one laboratory's films no better than assuming none. In–Zn and In–Ga–Zn oxides read 0.45 to 0.75, and no oxide of Hf or Zr could be checked. Other temperatures are nearly unchecked, and the cold values can be much lower still, as Si₃N₄'s was at 100 K.", "numerical_tests": "In tests on three to fourteen oxide cells each, other k-points, a higher cutoff or HSE06 moved the value at 300 K by under 2%. Twice the atoms moved Al₂O₃'s by 2%, and SiO₂'s by −1 ± 8%. VASP's force constants, with our own sum, agreed within 3% in two cells.", "at_300_k_w_per_m_k": 0.688, "its_standard_error_over_the_cells": 0.01, "by_cell_at_300_k_w_per_m_k": {"1": 0.709, "2": 0.704, "3": 0.696, "4": 0.623, "5": 0.688, "6": 0.706}, "thermal_diffusivity_at_300_k_mm2_per_s": 0.296, "by_temperature_w_per_m_k": {"100 K": 0.363, "150 K": 0.48, "200 K": 0.571, "250 K": 0.638, "300 K": 0.688, "400 K": 0.75, "500 K": 0.785, "600 K": 0.806}}, "minimum_thermal_conductivity": {"method": "Cahill and Pohl's formula, for comparison, with the speeds of sound from Voigt's averages of VASP's r²SCAN+rVV10 elastic constants. For those a learned potential proposed how the ions follow a strain.", "known_error": "For about 75 oxides and nitrides, the value at 300 K was a median 1.0 times the measured one, and 0.7 to 1.6 for eight in ten. Such cells' Young's moduli average about a fifth under the measured ones, so the speeds are probably a tenth low.", "longitudinal_and_transverse_speeds_km_per_s": [4.67, 2.48], "at_300_k_w_per_m_k": 0.86, "at_high_temperature_w_per_m_k": 0.95}, "thermodynamics": {"method": "Our harmonic sums over the same r²SCAN+rVV10 modes of our DFT code, at constant volume.", "known_error": "They weren't checked against measurements. They leave out anharmonicity, expansion, the glass transition and the configurational entropy.", "heat_capacity_j_per_g_k": {"100 K": 0.116, "150 K": 0.164, "200 K": 0.202, "250 K": 0.232, "300 K": 0.254, "400 K": 0.282, "500 K": 0.299, "600 K": 0.309}, "vibrational_entropy_at_300_k_j_per_k_and_mole_of_atoms": 21.4, "zero_point_energy_mev_per_atom": 68.1}, "vibrations": {"method": "Our sums over the same harmonic r²SCAN+rVV10 modes and Allen–Feldman diffusivities of our DFT code, with the cells pooled. A participation ratio is 1 where all atoms share a mode's energy equally.", "known_error": "They weren't checked against measurements. In four cells of various glasses, VASP's wavenumbers agreed within about 5 cm⁻¹ (root mean square). So small a cell describes the lowest band poorly, and overstates a localised mode's participation ratio.", "columns": ["per cent of the modes", "their mean diffusivity in mm²/s", "per cent of the conductivity at 300 K", "their mean participation ratio at Γ", "per cent of the infrared intensity at Γ, by the Born charges of every cell"], "by_wavenumber_per_cm": {"0 to 100": [12.8, 0.462, 26.2, 0.22, 1.1], "100 to 200": [21.3, 0.307, 28.2, 0.26, 3.9], "200 to 300": [11.6, 0.183, 8.5, 0.26, 13.7], "300 to 400": [11.9, 0.256, 10.8, 0.27, 22.4], "400 to 500": [12.7, 0.286, 11.2, 0.27, 21.0], "500 to 600": [11.7, 0.286, 8.7, 0.27, 16.6], "600 to 700": [7.3, 0.282, 4.4, 0.23, 6.8], "700 to 800": [5.2, 0.162, 1.5, 0.13, 5.4], "800 to 900": [3.4, 0.093, 0.4, 0.07, 5.0], "900 to 1000": [1.6, 0.064, 0.1, 0.05, 3.1], "1000 to 1100": [0.3, 0.031, 0.0, 0.02, 0.7], "1200 to 1300": [0.1, 0.006, 0.0, 0.01, 0.2]}}, "dielectric_response": {"method": "Perturbation theory in r²SCAN+rVV10 by our DFT code, on a shifted 2×2×2 mesh, with the ions' part from the harmonic modes at Γ. One soft mode can dominate that part in a cell, so these are medians over every cell.", "known_error": "These weren't themselves checked against measurements. In 356 oxide cells both constants were a median 2% above those of a method in VASP, whose static constant erred by about 25% against measured oxides. That one was 1.6 to 1.8 times too high for five of nine films with much La or Zr, and only 0.4 to 0.6 of the four highest measured constants, those of Nb₂O₅, SrTa₂O₆, LaLuO₃ and a bismuth borate.", "electronic_dielectric_constant": 5.25, "static_dielectric_constant": 21.4, "mean_born_charges_e": {"Hf": 4.63, "Lu": 3.69, "N": -3.09, "O": -2.55, "Si": 3.29}}, "notes_on_the_results": {"remarks": ["1 of the 6 melts showed Bragg peaks at first, and ended amorphous only when cooled again, faster."]}, "run_times": ["r²SCAN+rVV10 relaxation, perturbation theory with a field and Allen–Feldman sums in our DFT code, 6 runs (96 to 101 atoms): 886 to 1,398 s each on 16 vCPUs (AMD EPYC)."]}